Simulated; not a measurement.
{"formula": "Y2SiO5", "space_group": "P2_1/c", "property": "point defect", "of": {"defect": "Mg on Y's site", "site": ["Y", "4e", 0.0268, 0.1253, 0.2325]}, "method": {"name": "DD-RSH-CAM supercell at one k-point, with the atoms held where r²SCAN left them after a search in PBEsol, and corrected for its size", "program": "VASP 6.6.1, with our DFT code for the band gap and the permittivities, and pydefect 0.10.1 for the correction", "known_error": "Four deep acceptors' levels were 0.4 to 1.2 eV deeper than measured."}, "notes": ["VASP then ran DD-RSH-CAM on four of the defect's structures and on the perfect cell, with the atoms held. Those are the states that were stable in r²SCAN or might become so, and the hybrid hasn't tested any other charge. The valence-band top is the perfect cell's highest level, moved by r²SCAN's step from its k-point to the true top, and the gap of 8.2 eV is DD-RSH-CAM's by our DFT code. DD-RSH-CAM's share of exact exchange falls from 100% at short range to 28% at long range, which is the inverse of the crystal's electronic permittivity, and is half way between at 0.3 Å.", "This Mg has no valence electron left to give once the defect's charge is −1, so at +1 the further holes are on the host's atoms, some of which may have formed a new bond. Only the nearest neighbours are listed, so longer bonds may be left out.", "The remaining notes are on the crystal's structure and ground state.", "The gap in r²SCAN is typically 20 to 30% too narrow, by our tests."], "caution": "Some of these results are doubtful; see the notes after them.", "values": {"host_band_gap_eV": 8.17, "stable_charges": [2, 1, -1], "transition_levels": [{"charges": "+2/+1", "above_valence_band_eV": 1.89, "below_conduction_band_eV": 6.28}, {"charges": "+1/-1", "above_valence_band_eV": 2.19, "below_conduction_band_eV": 5.99}]}, "structure": {"cell": {"a": 9.051, "b": 6.872, "c": 6.689, "beta": 106.13}, "sites": [["Y", "4e", 0.0268, 0.1253, 0.2325], ["Y", "4e", 0.3763, 0.1394, 0.0621], ["Si", "4e", 0.2995, 0.5884, 0.0277], ["O", "4e", 0.1153, 0.6352, 0.9922], ["O", "4e", 0.1139, 0.119, 0.94], ["O", "4e", 0.292, 0.0713, 0.3404], ["O", "4e", 0.3747, 0.0487, 0.728], ["O", "4e", 0.3961, 0.7188, 0.5216]], "relaxed_in": "r²SCAN", "starting_structure": "a calculated one from the Open Quantum Materials Database"}, "ground_state": {"method": "r²SCAN", "program": "our DFT code", "energy_above_hull_meV_per_atom": 12, "magnetic_order": "none"}, "notes_on_the_results": {"notes": ["Charges from +3 to −1 were calculated, in a supercell of 64 atoms whose images lie 9.6 Å apart. There, at one mean-value k-point, away from Γ, VASP relaxed 16 defect structures with PBEsol, and then, with r²SCAN, the best at each charge that the defect held. A relaxation stops, often at its first step in the second functional, once it is predicted to gain under 4 meV more in the first or 8 meV in the second, and that gain is counted. One that runs out of steps may have up to 50 meV left. The size correction (after Kumagai and Oba) uses a static permittivity of 12.0 to 13.8 by axis. Of two sites it is on the one that is lowest at a charge of −1, by 0.47 eV in PBEsol. Its other charges were started only there, and on another site its levels may differ.", "As the Fermi level rises through the gap, the defect's charge goes from +2 to +1, then −1. (+2/+1) lies 1.89 eV above the valence-band top and 6.28 eV below the conduction-band bottom. (+1/−1) lies 2.19 eV above the valence-band top and 5.99 eV below the conduction-band bottom. It takes more than one electron at once (negative U), and there the charge 0 lies 0.30 eV higher.", "Counting from the valence-band top, the study from r²SCAN's energies, in HSE06's gap of 6.5 eV, has (+2/0) unsettled at 0.73 eV; (0/−1) at 1.24 eV. That puts (0/−1) 5.28 eV below HSE06's conduction-band bottom. That study's energy at a charge of 0 isn't plain r²SCAN's, whose self-interaction tends to spread a carrier. The trapped hole's energy is taken from its orbital, as calculated in the same structure without that carrier.", "At a charge of −1, it has 5 O at 2.10 to 2.20 Å, where Y had 7 O at 2.23 to 2.52 Å (of which 2 O are now 3.00 Å away), and lies 0.3 Å off the site. At a charge of +1, it has 5 O at 1.95 to 2.23 Å, where Y had 7 O at 2.23 to 2.52 Å (of which 2 O are now 2.69 to 2.80 Å away), and lies 0.5 Å off the site, and one O atom has moved 1.3 Å off its site. At a charge of +2, with one unpaired electron and 65% of the atoms' spin on one O, it has 5 O at 1.92 to 2.19 Å, where Y had 7 O at 2.23 to 2.52 Å (of which 2 O are now 2.76 to 2.86 Å away), and lies 0.6 Å off the site, and one O atom has moved 1.6 Å off its site.", "At a charge of +2, DD-RSH-CAM leaves a force of 2.4 eV/Å, net of any in the perfect cell, on an atom, so that state might gain up to some tenths of an eV by relaxing. With self-interaction taken out, the study in r²SCAN traps a hole 1.24 eV from the valence-band top, at a charge of 0. Methods can differ by half an eV or more on such a carrier, even on one structure.", "In the study in r²SCAN, the last hole at a charge of +2 is bound hardly more deeply, if at all, than one that traps itself in the perfect crystal, which gains 0.96 eV with its self-interaction avoided. So it may belong or pass to the host, and that charge may not be stable. In our tests on nine oxides of Zn, Cd or main-group metals, DD-RSH-CAM's gap was always wider than the measured one, by 0.7 eV on average. So this gap may be too wide, and levels may lie nearer one edge or both than is given.", "The remaining notes are on the crystal's structure and ground state.", "The crystal lies 12 meV per atom above another structure of this formula, a measured one (COD 1542007) in space group C2/c."]}, "run_times": {"this_property": ["Our DFT code, r²SCAN DFPT permittivity and Born charges with their ground state (32 atoms, 24 k-points, further k-points of its own for the field's response): 18 s on 16 vCPUs (AMD EPYC).", "Our DFT code, RPA@r²SCAN dielectric matrix at one q-point with its ground state (32 atoms, 2 k-points, 1,667 empty bands, 150 eV screening cutoff): 61 s on 16 vCPUs (AMD EPYC).", "Our DFT code, DD-RSH-CAM single point (32 atoms, 18 k-points): 80 s on 16 vCPUs (AMD EPYC).", "Our DFT code, DD-RSH-CAM's screened stand-in single point with band energies (32 atoms, 18 k-points, bands at 2 k-points): 2.0 min on 16 vCPUs (AMD EPYC).", "Our DFT code, r²SCAN single point (32 atoms, 24 k-points): 12 s on 4 vCPUs (AMD EPYC).", "Our DFT code, HSE06 single point with band energies (32 atoms, 18 k-points, bands at 2 k-points): 91 s on 16 vCPUs (AMD EPYC).", "Our DFT code, r²SCAN single point with band energies (32 atoms, 54 k-points, bands at 4 k-points): 13 s on 16 vCPUs (AMD EPYC).", "Our DFT code, r²SCAN DFPT Γ-point phonons, permittivity and Born charges with their ground state (32 atoms, 24 k-points, further k-points of its own for the field's response): 72 s on 16 vCPUs (AMD EPYC).", "pydefect, finite-size charge corrections, 30 runs: 2 to 4 s each on 4 vCPUs (AMD EPYC), summing to 86 s.", "Its runs, timed or not, include those on the perfect crystal, and the semilocal search for the defect's structures."]}}